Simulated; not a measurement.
{"formula": "HfMnZn11", "space_group": "C2/m", "property": "electric field gradients and quadrupole couplings", "method": {"name": "r²SCAN", "program": "dft", "known_error": "In our tests on 74 crystals, none a known magnet or with a U, 83 quadrupole couplings lay typically 10% from the measured ones, but small ones can be far off, and in four salts with nearly degenerate d orbitals Fe's Mössbauer splittings were mostly 1.6 to 3 times too large."}, "notes": ["The gradients are for atoms at rest. Vzz is the tensor's principal value of largest size. A coupling is the size of eQVzz/h, for the isotope's tabulated quadrupole moment Q (Stone, IAEA, INDC(NDS)-0833, 2021). A site's number counts its element's sites in the structure's order.", "Spin–orbit coupling is left out, which can move the gradients at and beside Hf. In our tests it moved some heavy elements' by next to nothing, and Bi's in Bi₂Se₃ by over half.", "At Hf, Zn1, Zn2, Zn3 and Zn4, a coarser mesh of k-points may change the gradient by up to a quarter, or by 0.04 × 10²¹ V/m² where it is small.", "The gradients are those of the magnetic state, whose order, uneven filling of the orbitals or slight distortion can give a site a gradient or an asymmetry that the structure's symmetry forbids. Where it makes a site's atoms differ, the largest is given. An NQR line leaves out the hyperfine field of that order, which would split it.", "The remaining notes are on the crystal's structure and ground state.", "r²SCAN can give a metal moments that are too large, or that the real one lacks, and can choose the wrong order."], "caution": "Some of these results are doubtful; see the notes after them.", "structure": {"cell": {"a": 5.139, "b": 12.164, "c": 6.56, "beta": 112.29}, "sites": [["Hf", "2a", 0, 0, 0], ["Mn", "2c", 0, 0, 0.5], ["Zn", "2d", 0, 0.5, 0.5], ["Zn", "4e", 0.25, 0.25, 0], ["Zn", "8j", 0.1064, 0.3936, 0.212], ["Zn", "8j", 0.1676, 0.174, 0.3501]], "relaxed_in": "r²SCAN", "starting_structure": "a calculated one from the Alexandria database"}, "values": {"sites": {"Hf": {"Vzz_1e21_V_per_m2": -11.5, "asymmetry": 0.14, "isotope": "177Hf", "quadrupole_coupling_size_MHz": 939, "highest_NQR_line_MHz": 201}, "Mn": {"Vzz_1e21_V_per_m2": 2.52, "asymmetry": 0.8, "Vzz_axis": "along b", "isotope": "55Mn", "quadrupole_coupling_size_MHz": 20.1, "highest_NQR_line_MHz": 5.49}, "Zn1": {"Vzz_1e21_V_per_m2": -4.95, "asymmetry": 0.48, "isotope": "67Zn", "quadrupole_coupling_size_MHz": 14.6, "highest_NQR_line_MHz": 4.21}, "Zn2": {"Vzz_1e21_V_per_m2": 1.77, "asymmetry": 0.94, "isotope": "67Zn", "quadrupole_coupling_size_MHz": 5.21, "highest_NQR_line_MHz": 1.39}, "Zn3": {"Vzz_1e21_V_per_m2": 2.59, "asymmetry": 0.99, "isotope": "67Zn", "quadrupole_coupling_size_MHz": 7.64, "highest_NQR_line_MHz": 2.03}, "Zn4": {"Vzz_1e21_V_per_m2": 3.81, "asymmetry": 0.33, "isotope": "67Zn", "quadrupole_coupling_size_MHz": 11.2, "highest_NQR_line_MHz": 3.3}}}, "ground_state": {"method": "r²SCAN", "program": "dft", "energy_above_hull_meV_per_atom": 31, "magnetic_order": "antiferromagnetic"}, "notes_on_the_results": {"notes": ["By Löwdin's projections, Mn's d orbitals hold 5.87 electrons, and dxy + dx²−y² − (dxz + dyz)/2 − dz² is +0.08, with z along the axis of Vzz. These counts move charge from anions to cations, so they compare only between sites with like neighbours, and to about 0.03 electron. A positive imbalance makes Vzz more positive, but uneven p orbitals, which aren't counted, often outweigh it.", "Where the asymmetry is near 1, Vzz's sign and axis say little."]}, "run_times": {"this_property": ["r²SCAN single point with electric field gradients, 2 runs (26 atoms, spin-polarised): 55 s (144 k-points) and 85 s (252 k-points) on 16 vCPUs (AMD EPYC).", "r²SCAN single point (26 atoms, 224 k-points, spin-polarised): 86 s on 16 vCPUs (AMD EPYC).", "Together these used 60 vCPU-minutes."]}}